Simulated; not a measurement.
{"formula": "Ca4PdAg3", "space_group": "Pmm2", "property": "orbital make-up of the electronic states", "method": {"name": "r²SCAN, with Löwdin's projections of the states", "program": "our DFT code", "known_error": "In our tests on 61 crystals, our DFT code and VASP agreed within 0.05 eV on a centre and 1 point on a share nine times in ten, but another choice of orbitals often changes a share by 10 to 60% of itself, and typically moves a centre by 0.1 eV, or by 0.3 for an early metal's d and 0.7 for a metal's p."}, "notes": ["Our DFT code projects the states on free atoms' orbitals, made orthogonal by Löwdin's method, and our own script averages over energy, so counts and shares are approximate.", "A shell's centre is the mean energy of the middle 80% of its filled states, over all its element's atoms, and its marks are the means around their 10% and 90% points. Its count includes its share of the bonds, so a formally empty shell has one too.", "Energies are from the Fermi level, and states are counted down to −12 eV. A shell may have gaps between its marks, so its centre is a mean and needn't be a level. Weight in a distant band can pull a mark far out, and the centre too.", "Densities of states are of both spins, and are converged to about 5%, except beside narrow peaks and in dips. Those at the Fermi level are averaged over about 0.1 eV, so beside a steep edge they take in its tail.", "The empty d shell of Ca is projected on for the shares, and not for the counts.", "The d shell of Ca is wide enough to take in part of the neighbours' states, so its weight at the Fermi level can be too high."], "caution": "Some of these results are doubtful; see the notes after them.", "values": {"filled_shells": {"Pd 4d": {"electrons_per_atom": 9.7, "centre_eV": -2.67, "lower_mark_eV": -3.4, "upper_mark_eV": -2.2}, "Ag 4d": {"electrons_per_atom": 9.9, "centre_eV": -5.19, "lower_mark_eV": -5.8, "upper_mark_eV": -4.6}}, "states_at_the_fermi_level_per_eV_per_atom": 0.45, "mean_states_per_eV_per_atom_in_ranges_from_the_fermi_level": {"−1.5 to 0 eV": 0.35, "−0.3 to 0 eV": 0.38, "0 to 0.3 eV": 0.58, "0 to 1.5 eV": 0.71}, "shares_at_the_fermi_level_percent": {"Ca 3d": 44, "Pd 4d": 3, "Ag 4d": 2, "the rest": 52}, "states_at_the_fermi_level_per_eV_per_atom_of_its_element": {"Ca 3d": 0.39, "Pd 4d": 0.096, "Ag 4d": 0.024}}, "structure": {"cell": {"a": 4.087, "b": 4.563, "c": 11.103}, "sites": [["Ca", "1a", 0, 0, 0], ["Ca", "1b", 0, 0.5, 0.2962], ["Ca", "1c", 0.5, 0, 0.5219], ["Ca", "1d", 0.5, 0.5, 0.7904], ["Pd", "1a", 0, 0, 0.7275], ["Ag", "1b", 0, 0.5, 0.5805], ["Ag", "1c", 0.5, 0, 0.2251], ["Ag", "1d", 0.5, 0.5, 0.078]], "relaxed_in": "r²SCAN", "starting_structure": "a calculated one from the Alexandria database"}, "ground_state": {"method": "r²SCAN", "program": "our DFT code", "energy_above_hull_meV_per_atom": 3, "magnetic_order": "none"}, "notes_on_the_results": {"notes": ["Within 1.5 eV of the Fermi level the density of states, per eV and atom and averaged over about 0.1 eV, is highest (0.93) at +0.95 eV. Within 1.5 eV of the Fermi level it is lowest (0.19) at −0.95 eV.", "The rest of the states lies in shells that aren't named, such as most elements' outer s, or in no orbital, as between the atoms. At the Fermi level it is so large that the named shells are a poor description. Most metals' empty p shells aren't projected on, so their neighbours' counts and shares take in part of that weight."]}, "run_times": {"this_property": ["Our DFT code, r²SCAN single point with density of states, 2 runs (8 atoms, 288 k-points, 1,440-point k-mesh for the density of states): 44 to 48 s each on 16 vCPUs (AMD EPYC).", "Of these, the runs added for the analysis of the shells (methods run: r²SCAN) used 12 vCPU-minutes.", "Of these, the runs added for the analysis of the Fermi level (methods run: r²SCAN) used 13 vCPU-minutes.", "A calculation may also rest on runs that weren't added for it."]}}